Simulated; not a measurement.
{"formula": "Ca5Sn2As6", "space_group": "Pbam", "property": "a calculation that gave no result", "of": {"calculation": "a search for hops in a learned potential", "settings": {"ion": "As", "by": "interstitial"}}, "method": {"name": "a search for hops in a learned potential, for the crystal as relaxed in r²SCAN+rVV10", "program": "UPET 0.3.1, and the DFT code"}, "caution": "The crystal's structure or ground state is in some doubt; see the notes after the results.", "structure": {"cell": {"a": 11.806, "b": 13.577, "c": 4.124}, "sites": [["Ca", "2a", 0, 0, 0], ["Ca", "4g", 0.1234, 0.2396, 0], ["Ca", "4g", 0.128, 0.5656, 0], ["Sn", "4h", 0.2141, 0.8927, 0.5], ["As", "4g", 0.1259, 0.7982, 0], ["As", "4h", 0.0674, 0.3877, 0.5], ["As", "4h", 0.1693, 0.0808, 0.5]], "relaxed_in": "r²SCAN+rVV10", "starting_structure": "a calculated one from the Materials Project"}, "ground_state": {"method": "r²SCAN+rVV10", "program": "dft", "energy_above_hull_meV_per_atom": 0, "magnetic_order": "none"}, "notes_on_the_results": {"notes": ["No barrier is given for interstitial As, since the learned potential PET-MAD lets the extra As bond to another, as a neutral atom would and an ion wouldn't, so it may have missed the ion's own hops. So DFT had no sound path to calculate. The search ran in the learned potential PET-MAD, in a supercell of 78 atoms that repeats every 11.8 Å, with the crystal's lattice held. The interstitial and its saddles were then relaxed again in a cell of 312 atoms (21.8 Å), whose energies are given. The potential has no notion of charge. The interstitial can rest in several forms. Form A is at (0.47, 0.20, 0.50), with 1 As at 2.35 Å, 2 more As at 2.86 Å and 4 Ca at 2.89 to 2.93 Å. Form B, which is 0.29 eV higher, is at (0.28, 0.16, 0.50), with 1 As at 2.35 Å and 4 Ca at 2.82 to 2.89 Å. Form C, which is 0.40 eV higher, is at (0.00, 0.50, 0.29), with 2 As at 2.35 Å and 2 Ca at 2.73 Å. Form D, which is 0.31 eV higher, is at (0.33, 0.09, 0.50), with 2 As at 2.48 to 2.58 Å and 2 Ca at 2.72 Å. Form E, which is 0.46 eV higher, is a pair of As atoms 2.36 Å apart that share one As3 site. Form F, which is 0.43 eV higher, is at (0.44, 0.02, 0.50), with 2 As at 2.39 to 2.45 Å and 4 Ca at 2.81 to 3.18 Å. Form G, which is 0.65 eV higher, is at (0.05, 0.43, 0.00), with 2 As at 2.41 Å and 3 Ca at 2.66 to 3.04 Å. Energies are counted from the interstitial's lowest form. The interstitial's lowest hops are one from form A to form D, in which 2 atoms move together, by 3.05 and 1.62 Å, with its saddle at 0.47 eV (0.64 in the smaller cell); one from form D to form F, of 1.64 Å in the ab plane, at 0.48 eV (0.64 in the smaller cell); one from form C to form F, of 1.13 Å, at 0.48 eV; one from form F to form F, of 1.49 Å in the ab plane, at 0.49 eV; one from form A to form C, in which 2 atoms move together, by 1.91 and 1.62 Å, at 0.53 eV. Of 41 candidate hops, 32 were followed to a saddle. The search dropped 6 of the 41 beforehand, for lying over about 5 eV halfway or for sliding to another resting place. As the potential relaxes them, without DFT, the hops that it followed to a saddle cross the crystal along c at 0.93 eV. That figure doesn't count as a value. Every barrier, place, length and energy here, but the perfect crystal's, comes from structures that the learned potential relaxed and DFT didn't. In the supercell the potential has 0.95 eV for the saddle that limits its own easiest path, and on the same structures, with no atom moved, a second potential, PET-OMat, has 0.99 eV.", "The remaining notes are on the crystal's structure and ground state.", "At its size, the gap in r²SCAN+rVV10 is typically 20 to 40% too narrow, by our tests, and can be under half the real one."]}, "run_times": {"this_calculation": ["The learned potential PET-MAD, relaxations and nudged elastic bands for an interstitial's hops, then single points of the smaller cell in PET-OMat (79 atoms, at least 32 paths, minima and saddles relaxed again with 313 atoms): 2.3 h on 16 vCPUs (AMD EPYC)."]}}